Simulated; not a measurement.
{"formula": "CoFe2Se4", "space_group": "C2/m", "property": "magnetic ground state among collinear orders", "method": {"name": "r²SCAN", "program": "dft", "known_error": "On metals of V to Ni other than oxides and halides in our tests, it told rightly whether a magnet has a net moment or is an antiferromagnet in 82 of 96, made strong magnets' net moments 14% too large on average, and gave moments to 13 of 22 that have no magnetic order."}, "notes": ["The moments are spins alone, and a site's is that within a sphere whose radius is about 0.4 of its atom's shortest bond.", "A label such as Se1 counts that element's sites, in the structure's order.", "Without a U, r²SCAN can turn an insulating sulfide or selenide with moments into a metal, as r²SCAN did GaV₄S₈ in our tests, though most such metals had no gap in HSE06 either.", "r²SCAN can give a metal moments that are too large, or that the real one lacks, and can choose the wrong order."], "caution": "Some of these results are doubtful; see the notes after them.", "values": {"magnetic_order": "antiferromagnetic", "kind_of_order_is_decided_in_this_method": false, "net_moment_μB_per_formula_unit": 0.0, "site_moments_μB": {"Co": [1.72, -1.72], "Fe": [2.92, -2.92], "Se1": [0.04, -0.04]}, "list_of_orders": [{"order": "Co opposed to Fe (spins opposed in none of the Fe–Fe pairs at 2.69 Å, all of the Co–Fe pairs at 2.71 Å, none of the Fe–Fe pairs at 5.27 Å and none at 6.84 Å) with other moments on Co", "energy_meV_per_magnetic_atom": -6.5}, {"order": "Co opposed to Fe (spins opposed in none of the Fe–Fe pairs at 2.69 Å, all of the Co–Fe pairs at 2.71 Å, none of the Fe–Fe pairs at 5.27 Å and none at 6.84 Å)", "energy_meV_per_magnetic_atom": 0}, {"order": "spins opposed in none of the Fe–Fe pairs at 2.69 Å, all of the Co–Fe pairs at 2.71 Å, all of the Fe–Fe pairs at 5.27 Å and all at 6.84 Å", "energy_meV_per_magnetic_atom": 1.0}, {"order": "the ground state's order (spins opposed in half of the Fe–Fe pairs at 2.69 Å, none of the Co–Fe pairs at 2.71 Å, half of the Fe–Fe pairs at 5.27 Å and none at 6.84 Å)", "energy_meV_per_magnetic_atom": 12.1}, {"order": "spins opposed in all of the Fe–Fe pairs at 2.69 Å, half of the Co–Fe pairs at 2.71 Å, all of the Fe–Fe pairs at 5.27 Å and all at 6.84 Å", "energy_meV_per_magnetic_atom": 83}]}, "structure": {"cell": {"a": 14.814, "b": 3.374, "c": 7.091, "beta": 128.98}, "sites": [["Co", "2a", 0, 0, 0], ["Fe", "4i", 0.2282, 0, 0.3086], ["Se", "4i", 0.1222, 0, 0.4728], ["Se", "4i", 0.3797, 0, 0.0139]], "relaxed_in": "r²SCAN", "starting_structure": "a calculated one from the Materials Project"}, "ground_state": {"method": "r²SCAN", "program": "dft", "energy_above_hull_meV_per_atom": 99}, "notes_on_the_results": {"notes": ["By their coarse meshes of k-points, the list's energies can be several meV off.", "The crystal's relaxation moved far from the starting structure.", "Another structure of this formula, one from the Materials Project in space group Cm, lies 8 meV per atom below the crystal.", "The magnetic order is undecided, since the lowest states are too close to rank with confidence. One of them has a net moment of 3.5 μB per formula unit, and the values are for another. Spins are parallel out to 2.63 Å, and opposed in half of the Fe–Fe pairs at 2.90 Å and in all of the Co–Co pairs at 3.37 Å. The spins form alternating (1 1 −1) layers, 3.0 Å apart.", "This is the lowest state found from 25 collinear starts. The list's distances and energies, per Co or Fe atom, are from rougher runs with fewer k-points, on the structure relaxed from parallel spins. With the two compared states relaxed and with the full k-points, this state lies 25 meV per Co or Fe atom below the state that parallel spins led to. The order that is lowest in the list ends 25 meV per Co or Fe atom above this one. Some spins of a parallel start turned over by themselves, so there is no relaxed parallel state to compare with. The list leaves out further states, from +18.5 up.", "In its magnetic order, a distortion strains the crystal by up to 0.3% and shifts atoms by up to 0.03 Å, which is averaged out in the structure that is given. Before that averaging, Fe has 5 Se at 2.40 to 2.50 Å; Co has 6 Se (2 at 2.48, 2 at 2.52 and 2 at 2.62 Å)."]}}